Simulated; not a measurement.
{"formula": "RaAmO3", "space_group": "R-3c", "property": "refractive index and optical absorption", "method": {"name": "r²SCAN by independent particles, moved to HSE06's gap, without excitons, local fields, phonons or spin–orbit coupling", "program": "dft", "known_error": "We have no test on magnets, and in our tests on 54 other crystals with direct gaps over 1.2 eV, it missed the refractive index measured below the gap by 3% on average."}, "notes": ["Spin–orbit coupling, which is left out, splits a partly filled f shell, and may change the gap and this spectrum markedly.", "The onsets share the error of HSE06's gap. We have no test on such magnets, and in our tests on four magnetic dioxides of actinides HSE06 missed the measured gap by 0.3 eV on average.", "The remaining notes are on the crystal's structure and ground state.", "Nearly all the compounds of Am and Ra from which the hull is built are copies of like elements' compounds, so a missing competing phase is likelier than usual.", "A partly filled 5f shell has several states in r²SCAN, and a calculation can end in one that is up to 0.1 eV per atom above the lowest, with another gap and another ranking of the magnetic orders. In our tests against measurement, r²SCAN bound trivalent americium too weakly, by about 0.8 eV for each Am atom, and tetravalent by 0.4. So it can make americium divalent where it really isn't.", "r²SCAN puts the filled 5f levels of americium too high and the empty ones too low, so the real gap may be much wider than r²SCAN's, as it was by 1.5 to 2 eV in our tests of three dioxides.", "r²SCAN can choose the wrong magnetic order, or give one to a crystal that really has none."], "caution": "Some of these results are doubtful; see the notes after them.", "values": {"refractive_index_at_long_wavelengths": 2.35, "electronic_permittivity": 5.52, "refractive_index_at_589_nm": 2.62, "birefringence_at_long_wavelengths": 0.382, "birefringence_at_589_nm": 0.703, "abbe_number": null, "onset_of_direct_absorption_at_1_per_μm_eV": 2.86, "onset_above_band_gap_eV": 0.39, "onset_of_direct_absorption_at_10_per_μm_eV": 2.88, "direct_absorption_at_589_nm_per_μm": 0, "efficiency_of_an_ideal_solar_cell_0.5_μm_thick_by_direct_absorption_percent": 5.6}, "structure": {"cell": {"a": 6.266, "c": 15.247}, "sites": [["Ra", "6a", 0, 0, 0.25], ["Am", "6b", 0, 0, 0], ["O", "18e", 0.4637, 0, 0.25]], "relaxed_in": "r²SCAN", "starting_structure": "a guess, made by putting other elements into another crystal's structure, with its cell estimated from like compounds, by learned potentials and a fit to DFT's volumes"}, "ground_state": {"method": "r²SCAN", "program": "dft", "energy_above_hull_meV_per_atom": 0, "magnetic_order": "antiferromagnetic"}, "notes_on_the_results": {"notes": ["Every transition is moved up by 1.87 eV, which makes the least direct gap 2.74 eV, as in HSE06. The band gap in HSE06 is 2.47 eV, and without phonons nothing is absorbed between the two.", "The transition across r²SCAN's least direct gap is forbidden or nearly so: its Kane energy 2|p|²/m is under 0.01 eV. No transition at that point up to 3.0 eV higher has a mean Kane energy of 1 eV.", "The polarisations' onsets lie close together: their spread, from where one reaches 1 per μm to where all do, is 0.03 eV.", "Up to 10 eV, the mean ε₂, smoothed by 0.1 eV, has peaks of 14 at 3.0 eV, 2.8 at 5.9 eV and 3.5 at 7.3 eV.", "The mean index rises by 0.4240 from 656 to 486 nm, for an Abbe number of 3.8, which doesn't count, since the crystal absorbs at or near those wavelengths.", "Sunlight (AM1.5G) offers 6.6 mA/cm² above the band gap of 2.47 eV, of which a film 500 nm thick on a mirror, with no reflection at its front, absorbs 2.8 by direct transitions. With only the radiative loss of a perfect absorber with that gap, a film's efficiency would be 5.6%. That is as uncertain as the absorption near the edge.", "The shift exceeds the gap that it corrects, so the strength of the absorption near the edge is uncertain. Where that absorption is strong, the index is uncertain too, even at long wavelengths. In a magnet one shift for all transitions is crude, and those within an ion's own shell, which colour many such crystals, are missing. Its magnetic order, with its orbitals, has less symmetry than the given structure, and so adds to any difference between polarisations. Domains, or warmth, would average that part out. With Am, spin–orbit coupling could lower the edge by anything from almost nothing to about 1.2 eV, and no value from this spectrum is corrected for that. If p, d or f levels of Am form a band edge, spin–orbit coupling mixes them, which can brighten a weak or forbidden transition, though not one that parity forbids. r²SCAN misplaces the f levels of Am, so the transitions from or to them are unreliable.", "The order of its spins splits polarisations that the given structure makes alike, so the spread of the onsets is unsure, and the birefringence may owe something to that order.", "The remaining notes are on the crystal's structure and ground state.", "The ground state's moments on americium are the spins alone, without the orbital moments that spin–orbit coupling brings. The real moments on americium, and their order, may be quite different, or they may vanish.", "In its magnetic order, a distortion strains the crystal by up to 0.8% and shifts atoms by up to 0.06 Å, which is averaged out in the structure that is given."]}, "run_times": {"this_property": ["HSE06 single point with band energies, 2 runs (20 atoms, 12 k-points, bands at 7 k-points, spin-polarised): 8.5 to 12 min each on 32 vCPUs (Intel Xeon).", "PBEsol+U single point, 2 runs (20 atoms, 8 k-points, spin-polarised): 25 to 35 s each on 4 vCPUs (Intel Xeon).", "PBEsol+U search for the lowest filling of the orbitals (20 atoms, 8 k-points, spin-polarised, light settings): 5.2 min on 4 vCPUs (Intel Xeon).", "r²SCAN single point with independent-particle optics, 2 runs (20 atoms, 120 k-points, spin-polarised): 81 s (1 k-point for the optics, 96 empty bands) and 27 min (138 empty bands, k·p interpolation between the k-points) on 16 vCPUs (Intel Xeon).", "Together these used 19 vCPU-hours."]}}